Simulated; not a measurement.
{"formula": "Ag2Rh3O8", "space_group": "C2/m", "property": "relaxed structure and formation energy", "method": {"name": "r²SCAN", "program": "dft", "known_error": "On oxides and halides in our tests, it missed measured formation enthalpies by 0.07 eV per atom and volumes by 1% on average. Its competing phases and elements may have used any of our builds. Put on one zero, their energies agreed within 0.13 meV per atom in nine of ten, but about one magnetic run in fifty ended in another state."}, "notes": ["The hull is built from a list of measured and predicted phases of these elements, in the same method. Most of those were relaxed by a learned potential and then loosely by DFT, which in a few left the potential's cell as it was.", "In our tests the cohesive energies of 22 transition metals missed by 0.4 eV per atom on average, and a compound carries its elements' errors in proportion.", "The states at the Fermi level are averaged over about 0.1 eV.", "A label such as Rh1 counts that element's sites, in the structure's order.", "The formation energy is relative to fcc Ag, fcc Rh and O₂ molecules.", "Our list of phases has no other structure of this formula, so none was compared.", "Without a U, r²SCAN can turn an insulating oxide or halide with moments into a metal.", "The calculation leaves out spin–orbit coupling, which is strong on Rh, and can change or remove the moments, and with them the order and any gap.", "r²SCAN can give a metal moments that are too large, or that the real one lacks, and can choose the wrong order."], "structure": {"cell": {"a": 10.346, "b": 6.093, "c": 5.239, "beta": 102.54}, "sites": [["Ag", "4i", 0.2941, 0, 0.9123], ["Rh", "2a", 0, 0, 0], ["Rh", "4h", 0, 0.2559, 0.5], ["O", "4i", 0.0947, 0, 0.3754], ["O", "4i", 0.3929, 0, 0.5733], ["O", "8j", 0.1057, 0.2224, 0.8566]], "relaxed_in": "r²SCAN", "before_relaxation": {"source": "a calculated one from the Alexandria database", "space_group": "C2/m", "cell": {"a": 10.506, "b": 6.203, "c": 5.333, "beta": 102.72}, "sites": [["Ag", "4i", 0.2982, 0, 0.9083], ["Rh", "2a", 0, 0, 0], ["Rh", "4h", 0, 0.2556, 0.5], ["O", "4i", 0.0935, 0, 0.3738], ["O", "4i", 0.3935, 0, 0.5733], ["O", "8j", 0.1051, 0.2207, 0.8556]]}}, "values": {"formation_energy_eV_per_atom": -0.614, "energy_above_hull_meV_per_atom": 95, "cohesive_energy_eV_per_atom": 4.06, "band_gap_eV": 0.0, "states_at_fermi_level_per_eV_per_atom": 0.46, "unenhanced_sommerfeld_coefficient_mJ_per_K2_per_mol_of_atoms": 1.08, "density_g_per_cm3": 6.72, "volume_Å3_per_atom": 12.4, "magnetic_order": "antiferromagnetic", "kind_of_order_is_decided_in_this_method": true, "net_moment_μB_per_formula_unit": 0.0, "dimensions_of_bonding": 3, "is_polar": false, "nearest_neighbours_Å": {"Rh–O": 1.94, "Ag–O": 2.2}, "neighbours": {"Ag": "5 O (2 at 2.20, 1 at 2.23 and 2 at 2.34 Å) [distorted AgO₅ square pyramid]", "Rh1": "6 O (4 at 1.99 and 2 at 2.00 Å) [RhO₆ octahedron, angles 80 to 100°]", "Rh2": "6 O (2 at 1.94, 2 at 1.96 and 2 at 2.02 Å) [RhO₆ octahedron, angles 79 to 101°]", "O1": "3 Rh (1 at 2.00 and 2 at 2.02 Å)", "O2": "2 Rh at 1.94 Å (100° apart) and 1 Ag at 2.23 Å", "O3": "2 Rh at 1.96 and 1.99 Å (101° apart) and 2 Ag at 2.20 and 2.34 Å"}, "shortest_distances_of_other_pairs_Å": {"Rh–Rh": 2.97, "Ag–Rh": 3.17, "Ag–Ag": 3.37}, "lowest_mixture_of_other_formulas": [{"formula": "RhO2", "space_group": "P4_2/mnm", "share_of_atoms": 0.692, "formation_energy_eV_per_atom": -0.956, "structure_is_from": "the Materials Project"}, {"formula": "AgO", "space_group": "P2_1/c", "share_of_atoms": 0.308, "formation_energy_eV_per_atom": -0.156, "structure_is_from": "the Materials Project"}], "energy_above_that_mixture_meV_per_atom": 95}, "notes_on_the_results": {"notes": ["DFT reaches this structure both by itself and after a learned potential has taken the relaxation's first steps. No distortion of lower symmetry was looked for, except any that an order of spins or orbitals brings, so the crystal may be unstable against one.", "Through its 5 O, Ag shares edges with 2 Ag and 1 Rh, and corners with 8 Rh. Through its 6 O, Rh1 shares edges with 2 Ag and 4 Rh, and corners with 4 Ag. Through its 6 O, Rh2 shares edges with 4 Rh, and corners with 6 Ag."]}, "run_times": {"relaxation_and_ground_state": ["The learned potential PET-MAD, first guess at the structure, which DFT may not use (13 atoms): 14 s on 4 vCPUs (AMD EPYC).", "r²SCAN single point, 4 runs (13 atoms): from 14 s (189 k-points, light settings) to 18 s (60 k-points, spin-polarised) on 4 vCPUs (Intel Xeon), summing to 63 s.", "r²SCAN single point, 52 runs (spin-polarised): from 7 s to 89 s (both of those: 13 atoms, 189 k-points, light settings) on 16 vCPUs (Intel Xeon), summing to 25 min.", "r²SCAN relaxation, 7 runs (spin-polarised): from 19 s (13 atoms, 105 k-points, 6 steps) to 3.3 min (26 atoms, 120 k-points, 14 steps) on 16 vCPUs, summing to 8.5 min.", "r²SCAN single point with band energies (26 atoms, 288 k-points, bands at 218 k-points, spin-polarised): 3.3 min on 16 vCPUs (Intel Xeon).", "Together these used 9.8 vCPU-hours."]}}